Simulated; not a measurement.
{"material": "amorphous HfTiO₄ on InGaAs₂", "family": "amorphous insulators on silicon, germanium and other cubic channels", "design": {"channel": "InGaAs2", "host": "Ti", "guest": "Hf", "share": 0.5, "nitrogen": 0}, "what": "one periodic stack of amorphous HfTiO₄ and InGaAs₂(001), with two interfaces", "formula": "Ga24Hf23In24Ti23As40O104", "method": "A stack is periodic, with two abrupt interfaces on InGaAs₂(001), and has no native oxide, interlayer, hydrogen or fixed charge. Both of the channel's faces end in Ga and In. The insulator has just enough extra anions to take the electrons of the faces' cut bonds. The channel is an unstrained, ordered cell of eight atoms, and not a random alloy. The insulator was melted and quenched between the faces by the learned potential PET-MAD, with every mass set to 25 u, under restraints that keep the channel whole, its back bonds free of anions, the anions apart and the film unpolarised. Then r²SCAN relaxed it for up to about eight steps at one k-point, with the channel's inner planes held, and lined up the two sides by the potentials at their atoms. The insulator's edges are medians over 6 cells of the glass alone, which PET-MAD quenched and r²SCAN relaxed. They are from PBE0 with 1/ε∞ of exact exchange, in one snapshot of PET-MAD's zero-point and 300 K vibrations. The channel's edges are HSE06's at r²SCAN's lattice, with the valence edge raised as spin–orbit coupling raises r²SCAN's. The code is our DFT code, but for the channel's lattice and spin–orbit shift and the glass's ε∞, which are VASP's.", "check_against_measurements": {"summary": "This method failed its check, against internal photoemission from one group on 12 channels and photoemission from seven groups on silicon. Between channels, a change in the insulator's conduction edge over the channel's valence edge was 0.68 eV off (root mean square), where 0.5 was allowed and predicting no change gives 0.70. A change of insulator was 0.69 eV off for electrons, against 0.64, and 0.87 for holes, against 0.92. Without silica, both were about twice as far off as predicting no change. Against internal photoemission, the conduction edges of insulators other than silica lay 0.5 eV too low on silicon, on average, and 0.5 eV too high on germanium. Barriers for holes were 0.7 eV too high on average, and Al₂O₃'s and HfO₂'s on silicon 0.9 to 2.3 eV too high. Nine of the alloy channels weren't compared, SiGe among them. The channel's gap, which the barrier for electrons subtracts, is unchecked, as are the density, the permittivity and the bonds.", "properties": {}}, "caveats": ["The potential feels no long-range field, and it sets where the ions near the interface end up, and so the interface's dipole. Melting eight pairs again in r²SCAN moved their mean barriers by up to 0.7 eV, and the standard errors leave that out.", "A stack has a gap if r²SCAN gives it over 0.3 eV at its one k-point. The others are averaged in, and the mean is unsound if they are the majority.", "By our own rule, a cell is partly crystallised if its cations' strongest Bragg peak is over half a perfect crystal's. Glassy ones have 0.15 to 0.4 of it, and some lie between.", "The hybrid's gaps of these glasses can miss those of real films by about 2 eV either way. Silica's is 9.9 eV against a measured 8.9 (Afanas'ev and Stesmans, 2000)."], "against_photoemission": "This very pair wasn't compared. In the check's HfO₂ on InGaAs₂, the insulator's conduction edge over the channel's valence edge is within 0.1 eV of one group's measured value, and the barrier for holes is 0.55 eV above what follows from that group's gap of the insulator. This design may miss by another amount.", "this_stack": {"electron_barrier_ev": 1.958, "hole_barrier_ev": 2.654, "r2scan_gap_at_one_k_point_ev": 1.355}, "mean_of_all_stacks": {"electron_barrier_ev": 1.813, "hole_barrier_ev": 2.796, "percent_with_a_gap": 100.0}, "partly_crystallised": false, "strongest_bragg_peak_of_the_cations": 0.174, "mean_atom_of_the_channel_faces": {"bonds_to_insulator_anions": 2.25, "bonds_to_insulator_cations": 0.062, "bonds_along_the_face": 0.0, "share_with_under_four_bonds": 0.0}, "largest_force_left_ev_angstrom": 0.113, "quench_ps": 13.8, "structure_from_learned_potential": {"lattice_angstrom": [[11.782, 0.0, 0.0], [0.0, 11.782, 0.0], [0.0, 0.0, 30.858]], "sites_fractional": [["Ga", 0.9751, 0.0142, 0.475], ["In", 0.2762, 0.2656, 0.4727], ["Ga", 0.9855, 0.4919, 0.4777], ["In", 0.2533, 0.8546, 0.5033], ["Ga", 0.5238, 0.0007, 0.4706], ["In", 0.7304, 0.2448, 0.4861], ["Ga", 0.4666, 0.4975, 0.4723], ["In", 0.6959, 0.7012, 0.4827], ["As", 0.1134, 0.3734, 0.4318], ["As", 0.397, 0.1259, 0.4266], ["As", 0.1106, 0.8857, 0.4366], ["As", 0.358, 0.6463, 0.4351], ["As", 0.6061, 0.3742, 0.4323], ["As", 0.8717, 0.1447, 0.4291], ["As", 0.6136, 0.8545, 0.427], ["As", 0.8752, 0.6282, 0.434], ["Ga", 0.0001, 0.2524, 0.3817], ["In", 0.2492, 0.9995, 0.3832], ["Ga", 0.9967, 0.7467, 0.3848], ["In", 0.2504, 0.506, 0.384], ["Ga", 0.5046, 0.2542, 0.3799], ["In", 0.7487, 0.9977, 0.3837], ["Ga", 0.4876, 0.7391, 0.3819], ["In", 0.748, 0.4974, 0.3838], ["As", 0.1151, 0.125, 0.3341], ["As", 0.385, 0.375, 0.3341], ["As", 0.1151, 0.625, 0.3341], ["As", 0.385, 0.875, 0.3341], ["As", 0.6151, 0.125, 0.3341], ["As", 0.885, 0.375, 0.3341], ["As", 0.6151, 0.625, 0.3341], ["As", 0.885, 0.875, 0.3341], ["Ga", 0.0, 0.0, 0.2863], ["In", 0.25, 0.25, 0.2863], ["Ga", 0.0, 0.5, 0.2863], ["In", 0.25, 0.75, 0.2863], ["Ga", 0.5, 0.0, 0.2863], ["In", 0.75, 0.25, 0.2863], ["Ga", 0.5, 0.5, 0.2863], ["In", 0.75, 0.75, 0.2863], ["As", 0.1151, 0.375, 0.2386], ["As", 0.385, 0.125, 0.2386], ["As", 0.1151, 0.875, 0.2386], ["As", 0.385, 0.625, 0.2386], ["As", 0.6151, 0.375, 0.2386], ["As", 0.885, 0.125, 0.2386], ["As", 0.6151, 0.875, 0.2386], ["As", 0.885, 0.625, 0.2386], ["Ga", 0.0, 0.25, 0.1909], ["In", 0.25, 0.0, 0.1909], ["Ga", 0.0, 0.75, 0.1909], ["In", 0.25, 0.5, 0.1909], ["Ga", 0.5, 0.25, 0.1909], ["In", 0.75, 0.0, 0.1909], ["Ga", 0.5, 0.75, 0.1909], ["In", 0.75, 0.5, 0.1909], ["As", 0.1151, 0.125, 0.1432], ["As", 0.385, 0.375, 0.1432], ["As", 0.1151, 0.625, 0.1432], ["As", 0.385, 0.875, 0.1432], ["As", 0.6151, 0.125, 0.1432], ["As", 0.885, 0.375, 0.1432], ["As", 0.6151, 0.625, 0.1432], ["As", 0.885, 0.875, 0.1432], ["Ga", 0.0043, 0.9962, 0.097], ["In", 0.2578, 0.2438, 0.0936], ["Ga", 0.0062, 0.5009, 0.094], ["In", 0.2526, 0.7444, 0.0952], ["Ga", 0.5018, 0.9998, 0.0948], ["In", 0.7505, 0.2497, 0.0974], ["Ga", 0.4993, 0.5059, 0.0956], ["In", 0.755, 0.7441, 0.0923], ["As", 0.1258, 0.375, 0.044], ["As", 0.394, 0.1202, 0.0438], ["As", 0.1344, 0.8847, 0.0503], ["As", 0.3819, 0.6227, 0.0412], ["As", 0.6231, 0.3856, 0.0515], ["As", 0.8745, 0.1109, 0.0536], ["As", 0.6131, 0.8747, 0.0461], ["As", 0.9042, 0.627, 0.0434], ["Ga", 0.0149, 0.2194, 0.0137], ["In", 0.2535, 0.0019, 0.9914], ["Ga", 0.0085, 0.7862, 0.0013], ["In", 0.2918, 0.4593, 0.9919], ["Ga", 0.5286, 0.2461, 0.0056], ["In", 0.7579, 0.9808, 0.9942], ["Ga", 0.4672, 0.7819, 0.9982], ["In", 0.7619, 0.4962, 0.0007], ["Hf", 0.4164, 0.0429, 0.5704], ["Hf", 0.3224, 0.5249, 0.7457], ["Ti", 0.3332, 0.743, 0.5991], ["Hf", 0.9666, 0.3568, 0.7044], ["O", 0.9561, 0.4282, 0.7688], ["Ti", 0.1628, 0.1049, 0.5567], ["O", 0.5438, 0.4878, 0.8418], ["O", 0.2843, 0.3377, 0.6109], ["Ti", 0.0707, 0.6517, 0.5647], ["Hf", 0.0086, 0.5613, 0.8073], ["Ti", 0.5933, 0.8357, 0.8074], ["O", 0.8122, 0.7524, 0.9074], ["O", 0.6994, 0.817, 0.535], ["O", 0.9638, 0.9122, 0.8957], ["O", 0.0846, 0.7316, 0.9541], ["O", 0.7671, 0.9049, 0.5993], ["O", 0.7476, 0.6019, 0.5418], ["O", 0.8705, 0.6786, 0.7964], ["Hf", 0.7874, 0.9211, 0.8869], ["O", 0.3795, 0.3891, 0.5071], ["O", 0.7829, 0.3133, 0.736], ["O", 0.9993, 0.0739, 0.7515], ["O", 0.6632, 0.704, 0.6114], ["O", 0.6316, 0.991, 0.8677], ["O", 0.3208, 0.2352, 0.7009], ["O", 0.4138, 0.9038, 0.6135], ["Ti", 0.8322, 0.4434, 0.5633], ["Hf", 0.4938, 0.9132, 0.9114], ["O", 0.5073, 0.8002, 0.8601], ["Ti", 0.8201, 0.3444, 0.7924], ["Hf", 0.9902, 0.0833, 0.8173], ["Hf", 0.1801, 0.8183, 0.7905], ["Ti", 0.7104, 0.2199, 0.6899], ["Ti", 0.0262, 0.9861, 0.7068], ["Ti", 0.3785, 0.3116, 0.9137], ["O", 0.0448, 0.1144, 0.8815], ["O", 0.6208, 0.8908, 0.6648], ["Ti", 0.4609, 0.3128, 0.7048], ["O", 0.6681, 0.1956, 0.9811], ["O", 0.0265, 0.8929, 0.8028], ["O", 0.1589, 0.0545, 0.6796], ["Hf", 0.9972, 0.0477, 0.9399], ["O", 0.2953, 0.7023, 0.7416], ["O", 0.927, 0.9137, 0.9822], ["Hf", 0.3022, 0.965, 0.6631], ["Ti", 0.597, 0.1412, 0.8837], ["O", 0.5781, 0.3244, 0.6657], ["O", 0.7559, 0.4012, 0.9415], ["O", 0.8628, 0.7486, 0.643], ["O", 0.2365, 0.97, 0.5584], ["O", 0.0047, 0.6804, 0.7002], ["O", 0.9811, 0.7688, 0.5548], ["O", 0.9674, 0.6502, 0.867], ["Hf", 0.8025, 0.9081, 0.6644], ["O", 0.5137, 0.1573, 0.8357], ["O", 0.2886, 0.1928, 0.5381], ["O", 0.8945, 0.4877, 0.676], ["Ti", 0.7821, 0.2399, 0.9447], ["O", 0.3486, 0.3589, 0.8527], ["O", 0.5795, 0.9869, 0.5742], ["O", 0.3505, 0.006, 0.8656], ["O", 0.0792, 0.162, 0.6038], ["O", 0.3093, 0.1015, 0.6215], ["O", 0.2784, 0.1929, 0.9118], ["Ti", 0.5873, 0.8506, 0.6057], ["Hf", 0.6808, 0.4191, 0.8762], ["O", 0.8854, 0.2323, 0.6748], ["O", 0.3725, 0.6134, 0.886], ["O", 0.8993, 0.8818, 0.7199], ["O", 0.2315, 0.3996, 0.7729], ["O", 0.227, 0.7313, 0.5549], ["O", 0.1702, 0.982, 0.9261], ["O", 0.8721, 0.4141, 0.5064], ["Hf", 0.2345, 0.4818, 0.6455], ["O", 0.7344, 0.2358, 0.8888], ["O", 0.694, 0.885, 0.7584], ["O", 0.6633, 0.884, 0.9372], ["O", 0.5452, 0.7025, 0.7905], ["O", 0.2466, 0.8041, 0.6487], ["O", 0.7378, 0.7993, 0.8358], ["Ti", 0.95, 0.6145, 0.6533], ["O", 0.3353, 0.6035, 0.6196], ["O", 0.412, 0.9576, 0.5111], ["O", 0.9357, 0.014, 0.6535], ["O", 0.2867, 0.9521, 0.7841], ["O", 0.4251, 0.9807, 0.7025], ["O", 0.7, 0.3173, 0.5465], ["Hf", 0.1882, 0.2173, 0.6559], ["O", 0.821, 0.4831, 0.8406], ["O", 0.1046, 0.1098, 0.9875], ["O", 0.1034, 0.2476, 0.7177], ["O", 0.5715, 0.1764, 0.723], ["Hf", 0.8997, 0.1738, 0.6122], ["O", 0.6986, 0.4618, 0.604], ["O", 0.69, 0.6495, 0.983], ["O", 0.3769, 0.1911, 0.7823], ["O", 0.9072, 0.3324, 0.5896], ["Ti", 0.3894, 0.0432, 0.8074], ["O", 0.7331, 0.0621, 0.6948], ["O", 0.92, 0.5784, 0.5886], ["O", 0.19, 0.7882, 0.8542], ["O", 0.8265, 0.1001, 0.5617], ["O", 0.845, 0.9886, 0.8266], ["Hf", 0.0619, 0.7758, 0.8942], ["O", 0.51, 0.7423, 0.942], ["O", 0.72, 0.2118, 0.627], ["Ti", 0.8101, 0.6553, 0.8557], ["Ti", 0.2779, 0.5026, 0.863], ["Hf", 0.4898, 0.3212, 0.8157], ["Hf", 0.2192, 0.2387, 0.7646], ["O", 0.1884, 0.5394, 0.7041], ["Hf", 0.1674, 0.7132, 0.6975], ["Ti", 0.389, 0.3265, 0.5654], ["O", 0.9002, 0.2281, 0.812], ["O", 0.0753, 0.5569, 0.5204], ["Ti", 0.212, 0.0825, 0.8818], ["O", 0.4812, 0.7316, 0.5775], ["O", 0.2813, 0.4356, 0.9241], ["Ti", 0.4732, 0.6306, 0.8416], ["O", 0.3528, 0.5674, 0.8102], ["O", 0.9338, 0.2235, 0.96], ["O", 0.0709, 0.0937, 0.5124], ["O", 0.391, 0.901, 0.9676], ["O", 0.1341, 0.8704, 0.723], ["O", 0.534, 0.3133, 0.8934], ["Hf", 0.8183, 0.7375, 0.5775], ["O", 0.1099, 0.6125, 0.6276], ["O", 0.0997, 0.3699, 0.6547], ["Ti", 0.7431, 0.9854, 0.5382], ["O", 0.4202, 0.3278, 0.9731], ["O", 0.5552, 0.5889, 0.5076], ["O", 0.3759, 0.4493, 0.687], ["O", 0.6703, 0.3299, 0.8166], ["O", 0.4942, 0.433, 0.5822], ["O", 0.1685, 0.1378, 0.8174], ["O", 0.4908, 0.2127, 0.5769], ["O", 0.5086, 0.0856, 0.9258], ["O", 0.8545, 0.9449, 0.5009], ["Ti", 0.6272, 0.3196, 0.5991], ["Hf", 0.5836, 0.9977, 0.722], ["Ti", 0.6646, 0.7126, 0.9338], ["O", 0.6464, 0.0751, 0.4984], ["Hf", 0.5901, 0.5841, 0.5724], ["O", 0.1047, 0.6652, 0.7775], ["O", 0.6765, 0.5981, 0.8891], ["O", 0.4695, 0.3954, 0.7566], ["Hf", 0.859, 0.8505, 0.7829], ["O", 0.5141, 0.967, 0.7849], ["O", 0.1324, 0.5114, 0.8494], ["O", 0.8139, 0.0571, 0.9314]]}, "structure_after_r2scan": {"lattice_angstrom": [[11.782, 0.0, 0.0], [0.0, 11.782, 0.0], [0.0, 0.0, 30.858]], "sites_fractional": [["Ga", 0.9719, 0.0098, 0.4739], ["In", 0.274, 0.264, 0.4721], ["Ga", 0.9846, 0.4914, 0.4764], ["In", 0.2542, 0.8526, 0.5024], ["Ga", 0.5213, 0.0008, 0.4693], ["In", 0.7289, 0.2403, 0.4857], ["Ga", 0.4646, 0.4955, 0.4712], ["In", 0.6907, 0.7004, 0.4818], ["As", 0.1117, 0.3706, 0.4312], ["As", 0.3953, 0.1269, 0.4258], ["As", 0.1093, 0.8813, 0.4365], ["As", 0.3564, 0.6463, 0.4349], ["As", 0.6057, 0.372, 0.4322], ["As", 0.8704, 0.1435, 0.4288], ["As", 0.6106, 0.8536, 0.4262], ["As", 0.8746, 0.6304, 0.434], ["Ga", 0.9985, 0.2501, 0.3813], ["In", 0.2469, 0.9975, 0.3836], ["Ga", 0.9961, 0.7458, 0.3844], ["In", 0.249, 0.5043, 0.3841], ["Ga", 0.5044, 0.2543, 0.3795], ["In", 0.7475, 0.9961, 0.384], ["Ga", 0.4855, 0.7377, 0.3815], ["In", 0.7481, 0.4975, 0.3843], ["As", 0.1151, 0.125, 0.3341], ["As", 0.385, 0.375, 0.3341], ["As", 0.1151, 0.625, 0.3341], ["As", 0.385, 0.875, 0.3341], ["As", 0.6151, 0.125, 0.3341], ["As", 0.885, 0.375, 0.3341], ["As", 0.6151, 0.625, 0.3341], ["As", 0.885, 0.875, 0.3341], ["Ga", 0.0, 0.0, 0.2863], ["In", 0.25, 0.25, 0.2863], ["Ga", 0.0, 0.5, 0.2863], ["In", 0.25, 0.75, 0.2863], ["Ga", 0.5, 0.0, 0.2863], ["In", 0.75, 0.25, 0.2863], ["Ga", 0.5, 0.5, 0.2863], ["In", 0.75, 0.75, 0.2863], ["As", 0.1151, 0.375, 0.2386], ["As", 0.385, 0.125, 0.2386], ["As", 0.1151, 0.875, 0.2386], ["As", 0.385, 0.625, 0.2386], ["As", 0.6151, 0.375, 0.2386], ["As", 0.885, 0.125, 0.2386], ["As", 0.6151, 0.875, 0.2386], ["As", 0.885, 0.625, 0.2386], ["Ga", 0.0, 0.25, 0.1909], ["In", 0.25, 0.0, 0.1909], ["Ga", 0.0, 0.75, 0.1909], ["In", 0.25, 0.5, 0.1909], ["Ga", 0.5, 0.25, 0.1909], ["In", 0.75, 0.0, 0.1909], ["Ga", 0.5, 0.75, 0.1909], ["In", 0.75, 0.5, 0.1909], ["As", 0.1151, 0.125, 0.1432], ["As", 0.385, 0.375, 0.1432], ["As", 0.1151, 0.625, 0.1432], ["As", 0.385, 0.875, 0.1432], ["As", 0.6151, 0.125, 0.1432], ["As", 0.885, 0.375, 0.1432], ["As", 0.6151, 0.625, 0.1432], ["As", 0.885, 0.875, 0.1432], ["Ga", 0.004, 0.9963, 0.0966], ["In", 0.2564, 0.2446, 0.0932], ["Ga", 0.0059, 0.5011, 0.0937], ["In", 0.2527, 0.7437, 0.0943], ["Ga", 0.5016, 0.999, 0.0944], ["In", 0.7506, 0.2494, 0.0972], ["Ga", 0.4998, 0.5048, 0.0951], ["In", 0.7538, 0.7443, 0.0918], ["As", 0.1243, 0.3745, 0.0426], ["As", 0.3912, 0.1181, 0.0434], ["As", 0.1325, 0.8846, 0.0494], ["As", 0.3825, 0.6202, 0.0401], ["As", 0.6216, 0.3827, 0.0507], ["As", 0.874, 0.1104, 0.0527], ["As", 0.6114, 0.8741, 0.0448], ["As", 0.9036, 0.6277, 0.0426], ["Ga", 0.0145, 0.2178, 0.0121], ["In", 0.2513, 0.0009, 0.9897], ["Ga", 0.006, 0.787, 0.9998], ["In", 0.2914, 0.4559, 0.9911], ["Ga", 0.5261, 0.2432, 0.0048], ["In", 0.7552, 0.9839, 0.9934], ["Ga", 0.4646, 0.7805, 0.997], ["In", 0.7611, 0.4948, 0.0006], ["Hf", 0.414, 0.0416, 0.5691], ["Hf", 0.3212, 0.5214, 0.7449], ["Ti", 0.3316, 0.7386, 0.598], ["Hf", 0.9648, 0.3528, 0.7031], ["O", 0.9518, 0.4269, 0.7669], ["Ti", 0.1596, 0.1027, 0.555], ["O", 0.5408, 0.4859, 0.8417], ["O", 0.2824, 0.3352, 0.6093], ["Ti", 0.0691, 0.649, 0.5634], ["Hf", 0.0051, 0.5598, 0.8058], ["Ti", 0.59, 0.8304, 0.8056], ["O", 0.8078, 0.7508, 0.9062], ["O", 0.6934, 0.8148, 0.5346], ["O", 0.9601, 0.9101, 0.8936], ["O", 0.0816, 0.7321, 0.9524], ["O", 0.7672, 0.9035, 0.5976], ["O", 0.7456, 0.5998, 0.5405], ["O", 0.8667, 0.6758, 0.7952], ["Hf", 0.7841, 0.9193, 0.8855], ["O", 0.3776, 0.3871, 0.5057], ["O", 0.7795, 0.3076, 0.7348], ["O", 0.9986, 0.0701, 0.7504], ["O", 0.6622, 0.7024, 0.6096], ["O", 0.6286, 0.9895, 0.8661], ["O", 0.3187, 0.2311, 0.6998], ["O", 0.4117, 0.9017, 0.6116], ["Ti", 0.8304, 0.4405, 0.5619], ["Hf", 0.4926, 0.9102, 0.9105], ["O", 0.5037, 0.7978, 0.8585], ["Ti", 0.8171, 0.3419, 0.7907], ["Hf", 0.9861, 0.0798, 0.8162], ["Hf", 0.1779, 0.8153, 0.789], ["Ti", 0.7078, 0.2162, 0.6881], ["Ti", 0.0245, 0.9834, 0.7053], ["Ti", 0.3755, 0.3082, 0.9125], ["O", 0.0405, 0.1114, 0.8798], ["O", 0.6198, 0.8881, 0.6627], ["Ti", 0.4589, 0.3089, 0.704], ["O", 0.6645, 0.1909, 0.9794], ["O", 0.0235, 0.889, 0.8014], ["O", 0.1574, 0.0508, 0.6779], ["Hf", 0.9932, 0.0467, 0.9385], ["O", 0.2918, 0.6998, 0.7414], ["O", 0.9236, 0.9138, 0.9804], ["Hf", 0.3011, 0.9614, 0.6614], ["Ti", 0.594, 0.1388, 0.883], ["O", 0.5753, 0.3208, 0.6642], ["O", 0.7524, 0.3992, 0.9411], ["O", 0.8612, 0.7457, 0.6409], ["O", 0.2343, 0.9687, 0.5572], ["O", 0.0021, 0.6775, 0.6978], ["O", 0.9799, 0.766, 0.5529], ["O", 0.9666, 0.6528, 0.8652], ["Hf", 0.8015, 0.9045, 0.6628], ["O", 0.5127, 0.1551, 0.8343], ["O", 0.2855, 0.1906, 0.5368], ["O", 0.8933, 0.4828, 0.674], ["Ti", 0.7786, 0.2391, 0.9438], ["O", 0.3452, 0.356, 0.8516], ["O", 0.5777, 0.9853, 0.5727], ["O", 0.3466, 0.0049, 0.8634], ["O", 0.0773, 0.16, 0.6027], ["O", 0.3087, 0.0993, 0.6206], ["O", 0.2749, 0.1895, 0.9107], ["Ti", 0.585, 0.8483, 0.6038], ["Hf", 0.6792, 0.4181, 0.8753], ["O", 0.8828, 0.2304, 0.6729], ["O", 0.3671, 0.6123, 0.885], ["O", 0.8969, 0.8792, 0.7184], ["O", 0.2291, 0.3955, 0.7706], ["O", 0.2261, 0.7299, 0.5537], ["O", 0.1653, 0.9778, 0.9238], ["O", 0.8721, 0.4128, 0.5052], ["Hf", 0.2337, 0.4783, 0.6444], ["O", 0.7304, 0.2357, 0.8877], ["O", 0.691, 0.8797, 0.7566], ["O", 0.659, 0.8821, 0.9358], ["O", 0.5396, 0.6985, 0.7888], ["O", 0.2478, 0.7993, 0.648], ["O", 0.7341, 0.7965, 0.8343], ["Ti", 0.9473, 0.6101, 0.6513], ["O", 0.3338, 0.5973, 0.617], ["O", 0.4097, 0.9572, 0.5097], ["O", 0.9332, 0.0114, 0.6519], ["O", 0.2828, 0.9511, 0.782], ["O", 0.424, 0.9789, 0.7006], ["O", 0.699, 0.317, 0.5454], ["Hf", 0.187, 0.2135, 0.6544], ["O", 0.819, 0.4823, 0.8399], ["O", 0.1029, 0.1085, 0.9852], ["O", 0.1004, 0.2429, 0.7161], ["O", 0.5682, 0.1725, 0.7213], ["Hf", 0.8982, 0.1718, 0.6105], ["O", 0.6967, 0.4594, 0.6027], ["O", 0.6874, 0.6467, 0.9826], ["O", 0.3744, 0.1886, 0.7811], ["O", 0.9067, 0.3303, 0.5882], ["Ti", 0.3868, 0.0406, 0.8055], ["O", 0.7311, 0.059, 0.6932], ["O", 0.9189, 0.5761, 0.5867], ["O", 0.1904, 0.7879, 0.8522], ["O", 0.8234, 0.1004, 0.5597], ["O", 0.8409, 0.9854, 0.8246], ["Hf", 0.0626, 0.7778, 0.8927], ["O", 0.5075, 0.7388, 0.9408], ["O", 0.7177, 0.2092, 0.6255], ["Ti", 0.8089, 0.6537, 0.855], ["Ti", 0.2744, 0.4993, 0.8623], ["Hf", 0.4881, 0.3188, 0.8151], ["Hf", 0.2165, 0.2346, 0.763], ["O", 0.1887, 0.5376, 0.7029], ["Hf", 0.1648, 0.7097, 0.6963], ["Ti", 0.3874, 0.3255, 0.564], ["O", 0.8973, 0.2251, 0.8099], ["O", 0.0759, 0.5549, 0.519], ["Ti", 0.2085, 0.0796, 0.8799], ["O", 0.4793, 0.7292, 0.5759], ["O", 0.2788, 0.4328, 0.923], ["Ti", 0.469, 0.628, 0.8411], ["O", 0.3501, 0.5631, 0.8095], ["O", 0.9306, 0.2209, 0.9587], ["O", 0.0676, 0.0912, 0.5109], ["O", 0.3884, 0.8992, 0.966], ["O", 0.1307, 0.8667, 0.7213], ["O", 0.53, 0.3107, 0.8917], ["Hf", 0.8169, 0.7356, 0.5758], ["O", 0.1078, 0.6087, 0.6263], ["O", 0.0994, 0.3672, 0.6541], ["Ti", 0.7405, 0.9837, 0.5373], ["O", 0.4182, 0.3255, 0.972], ["O", 0.5529, 0.5864, 0.5067], ["O", 0.3742, 0.4453, 0.686], ["O", 0.6681, 0.3301, 0.8154], ["O", 0.4924, 0.4313, 0.5807], ["O", 0.1641, 0.1362, 0.8158], ["O", 0.4891, 0.2111, 0.5751], ["O", 0.5033, 0.0825, 0.9243], ["O", 0.8516, 0.9401, 0.5002], ["Ti", 0.6244, 0.3177, 0.598], ["Hf", 0.5817, 0.994, 0.7205], ["Ti", 0.6622, 0.7093, 0.9334], ["O", 0.6441, 0.0737, 0.4971], ["Hf", 0.588, 0.5823, 0.5712], ["O", 0.099, 0.6632, 0.775], ["O", 0.6757, 0.5951, 0.889], ["O", 0.4684, 0.3923, 0.7556], ["Hf", 0.8558, 0.8474, 0.7813], ["O", 0.5108, 0.9622, 0.7831], ["O", 0.1295, 0.5096, 0.8474], ["O", 0.8103, 0.0559, 0.9292]]}, "definitions": "The barrier for holes is the channel's valence edge less the insulator's, and that for electrons is the insulator's conduction edge less the channel's. By our own rule, the glass's valence edge passes over one filled level for every 20 anions, which in oxides usually puts it 0.2 to 0.7 eV under the highest, and with nitrogen can put it further. Its conduction edge passes over up to as many empty levels that are spread over fewer than ten atoms.", "run_times": ["r²SCAN and HSE06 on the channel's crystal in our DFT code (8 atoms): 279 s on 16 vCPUs (AMD EPYC).", "melt, quench and vibrations of the glass with PET-MAD, 6 runs (102 atoms): 2,140 to 2,190 s each on 4 vCPUs (AMD EPYC).", "r²SCAN relaxation of the glass in our DFT code, 6 runs (102 atoms): 198 to 529 s each on 16 vCPUs (AMD EPYC, Intel Xeon).", "levels of the glass in our DFT code, once with HSE06 and twice with dielectric-dependent PBE0, 6 runs (102 atoms): 435 to 1,007 s each on 16 vCPUs (AMD EPYC, Intel Xeon).", "melt and quench of the insulator on the channel with PET-MAD, 10 runs (238 atoms): 648 to 1,437 s each on 16 vCPUs (AMD EPYC, Intel Xeon).", "r²SCAN relaxation of the stack in our DFT code, 10 runs (238 atoms): 270 to 818 s each on 16 vCPUs (AMD EPYC, Intel Xeon)."]}